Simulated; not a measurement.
{"formula": "Ba3CoNb2O9", "space_group": "P-3m1", "property": "effective masses", "method": {"name": "r²SCAN+U without spin–orbit coupling or phonons, as the bare bands' conductivity masses, averaged over each edge's carriers at 300 K", "program": "The DFT code and BoltzTraP2 26.3.1"}, "notes": ["A carrier's mass is the harmonic mean over directions.", "The distance to the next band is the least at one k-point, among the states within 0.1 eV of the edge.", "The masses are averaged over magnetic domains.", "The moments are held in their order, which a real crystal may have lost at 300 K. Another order, even of nearly the same energy, can halve or double a heavy mass.", "Values are capped at 50 mₑ. A heavier mass is only rough, and the interpolation's noise can make it far too light.", "These masses can depend strongly on the U, and with the same U two codes differed by a quarter in one of our tests. Real carriers in such a crystal may hop as small polarons, which are left out.", "The remaining notes are on the crystal's structure and ground state.", "In our tests on oxides, the gap in r²SCAN with a U missed measured ones by 0.5 eV on average, and was about as often too wide as too narrow.", "r²SCAN+U can choose the wrong magnetic order, or give one to a crystal that really has none."], "caution": "Some of these results are doubtful; see the notes after them.", "values": {"electron_mass_mₑ": 0.88, "electron_masses_by_direction_mₑ": {"in the ab plane": 0.84, "along c": 0.98}, "electron_density_of_states_mass_mₑ": 0.84, "effective_density_of_conduction_states_at_300_K_per_cm3": 1.9e+19, "distance_to_the_next_conduction_band_of_its_spin_eV": 0.41, "hole_mass_mₑ": 6.9, "hole_masses_by_direction_mₑ": {"in the ab plane": 4.7, "along c": "over 50"}, "hole_density_of_states_mass_mₑ": 8.4, "effective_density_of_valence_states_at_300_K_per_cm3": 6.1e+20, "distance_to_the_next_valence_band_of_its_spin_eV": 0.02}, "structure": {"cell": {"a": 5.784, "c": 7.114}, "sites": [["Ba", "1a", 0, 0, 0], ["Ba", "2d", "1/3", "2/3", 0.3357], ["Co", "1b", 0, 0, 0.5], ["Nb", "2d", "1/3", "2/3", 0.8227], ["O", "3e", 0.5, 0, 0], ["O", "6i", 0.1722, 0.8278, 0.6753]], "relaxed_in": "r²SCAN+U (U = 2.3 eV on Co)", "starting_structure": "a calculated one from the Materials Project"}, "ground_state": {"method": "r²SCAN+U", "program": "dft", "energy_above_hull_meV_per_atom": 0, "magnetic_order": "antiferromagnetic"}, "notes_on_the_results": {"notes": ["Holes: 4.72 mₑ in the ab plane and 73 along c, with a harmonic mean of 6.85. Their density-of-states mass, with all bands and valleys, is 8.42 mₑ. At the edge's own wavevector, the next band of its spin lies 0.14 eV lower. Among the states within 0.1 eV of the edge, that vertical distance falls to about 0.02 eV.", "The magnetic cell is twice as large as the crystal's primitive cell. That folds the bands, so the next band can be the same one, brought from another wavevector."], "on_the_method": {"known_error": "We have no test on magnets or on bands as narrow as its holes', whose masses depend strongly on the functional and the U, and whose real carriers often hop as small polarons."}}, "run_times": {"this_property": ["r²SCAN+U single point with band energies, 5 runs (30 atoms, 144 k-points, spin-polarised): from 45 s (bands at 40 k-points) to 2.4 min (bands at 285 k-points) on 16 vCPUs (AMD EPYC), summing to 8.3 min.", "BoltzTraP2, band interpolation and Boltzmann transport (30 atoms, 12 bands, 480 irreducible k-points): 6 s on 4 vCPUs (Intel Xeon).", "Together these used 2.2 vCPU-hours."]}}